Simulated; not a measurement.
{"formula": "KLiPbS2", "space_group": "C2/m", "property": "orbital make-up of the electronic states", "method": {"name": "r²SCAN+rVV10, with Löwdin's projections of the states", "program": "our DFT code", "known_error": "In our tests on 61 crystals, our DFT code and VASP agreed within 0.05 eV on a centre and 1 point on a share nine times in ten, but another choice of orbitals often changes a share by 10 to 60% of itself, and typically moves a centre by 0.1 eV, or by 0.3 for an early metal's d and 0.7 for a metal's p."}, "notes": ["Our DFT code projects the states on free atoms' orbitals, made orthogonal by Löwdin's method, and our own script averages over energy, so counts and shares are approximate.", "A shell's centre is the mean energy of the middle 80% of its filled states, over all its element's atoms, and its marks are the means around their 10% and 90% points. Its count includes its share of the bonds, so a formally empty shell has one too.", "Energies are from the valence-band top, and states are counted down to −17 eV. A shell may have gaps between its marks, so its centre is a mean and needn't be a level. Weight in a distant band can pull a mark far out, and the centre too.", "The shares of the highest filled and the lowest empty state are means over any states that are degenerate with them. Those within 0.3 eV can differ, since a flatter band nearby can outweigh that state.", "The rest of the states lies in shells that aren't named, such as most elements' outer s, or in no orbital, as between the atoms. Most metals' empty p shells aren't projected on, so their neighbours' counts and shares take in part of that weight.", "These states are calculated without spin–orbit coupling, which would split Pb 6p.", "The remaining notes are on the crystal's structure and ground state.", "The gap in r²SCAN+rVV10 is typically 20 to 30% too narrow, by our tests.", "With spin–orbit coupling a gap in r²SCAN+rVV10 is usually too narrow, so it needn't be nearer the real one than the gap without."], "values": {"filled_shells": {"K 3p": {"electrons_per_atom": 6.0, "centre_eV": -13.31, "lower_mark_eV": -13.4, "upper_mark_eV": -13.1}, "Pb 6s": {"electrons_per_atom": 1.8, "centre_eV": -6.83, "lower_mark_eV": -10.0, "upper_mark_eV": -1.9}, "Pb 6p": {"electrons_per_atom": 1.7, "centre_eV": null, "lower_mark_eV": null, "upper_mark_eV": -0.9}, "S 3p": {"electrons_per_atom": 5.0, "centre_eV": -1.5, "lower_mark_eV": -3.2, "upper_mark_eV": -0.4}}, "shares_within_0.3_eV_of_the_valence_band_top_percent": {"S 3p": 83, "Pb 6s": 8, "Pb 6p": 6, "the rest": 3}, "shares_within_0.3_eV_of_the_conduction_band_bottom_percent": {"Pb 6p": 57, "S 3p": 7, "Pb 6s": 3, "the rest": 33}, "shares_of_the_highest_filled_state_percent": {"S 3p": 86, "Pb 6s": 8, "Pb 6p": 3, "the rest": 2}, "shares_of_the_lowest_empty_state_percent": {"Pb 6p": 57, "Pb 6s": 3, "S 3p": 2, "the rest": 38}}, "structure": {"cell": {"a": 14.752, "b": 4.152, "c": 8.552, "beta": 96.7}, "sites": [["K", "4i", 0.189, 0, 0.3005], ["Li", "4i", 0.1928, 0, 0.923], ["Pb", "4i", 0.4593, 0, 0.2563], ["S", "4i", 0.1415, 0, 0.6429], ["S", "4i", 0.3608, 0, 0.9778]], "relaxed_in": "r²SCAN+rVV10", "starting_structure": "a calculated one from the Alexandria database"}, "ground_state": {"method": "r²SCAN+rVV10", "program": "our DFT code", "energy_above_hull_meV_per_atom": 41, "magnetic_order": "none"}, "notes_on_the_results": {"notes": ["Part of Pb 6p lies far down, among the s bands, which pull its lower mark down to −10.8 eV, and can pull its centre too, which comes out at −2.90 eV, so neither is given as a value.", "The highest energy at which K 3p holds most of the states is −13.17 eV, and the next band begins 0.80 eV above that."]}, "run_times": {"this_property": ["Our DFT code, r²SCAN+rVV10 single point with density of states (10 atoms, 147 k-points, 1,372-point k-mesh for the density of states): 44 s on 16 vCPUs (Intel Xeon)."]}}